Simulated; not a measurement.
{"title": "On α-AlF₃(01-12) at its fivefold site, one Al atom takes 1 CH₃CN", "sort": "ligand addition", "process": "A model of a step in thermal atomic layer etching. Materials and reagents are varied systematically, so this pair needn't be a known or workable etch.", "surface": "α-AlF₃(01-12) at its fivefold site. The reacting atom is one of the top Al atoms, chosen for its low coordination. It starts with 5 F as neighbours, of which no F is terminal.", "notation": "Each energy is that of its equation's right side less the left, so it's negative where energy is released. What isn't in square brackets is a gas.", "series": [{"series": "On fluorides and fluorinated surfaces, a metal atom takes 1 CH₃CN", "what_changes": "the surface", "here": "α-AlF₃(01-12) at its fivefold site"}, {"series": "On surfaces of AlF₃, a metal atom takes 1 CH₃CN", "what_changes": "the face or the site", "here": "α-AlF₃(01-12) at its fivefold site"}, {"series": "On α-AlF₃(01-12) at its fivefold site, one Al atom takes 1 of a neutral base", "what_changes": "the ligand", "here": "CH₃CN"}, {"series": "On α-AlF₃(01-12) at its fivefold site, one Al atom takes one CH₃CN after another", "what_changes": "their number", "here": 1}], "method": {"slab": "The slab was cut from the crystal, at r²SCAN+rVV10's lattice, as a stoichiometric and nonpolar one whose ending the learned potential PET-MAD chose. Both its sides were relaxed in r²SCAN+rVV10 before its lowest atoms were held. For this record DFT relaxed all but the 56 held atoms of the slab's 192 (Al₄₈F₁₄₄), in a periodic cell of 13.87 by 13.87 Å at 88° (1.92 nm²) that is 30 Å high.", "dft": "Plane-wave PAW DFT in our DFT code, with a cutoff of 570 eV (around which the plane waves fade out), the Γ point alone, Gaussian smearing of 0.02 eV and a dipole correction. Each gas is one molecule in a box, at the same cutoff. Structures were converged on r²SCAN+rVV10's own forces, to 0.03 eV/Å unless a doubt says otherwise, by our optimiser, in which a learned potential only chooses the next point. Each energy is then a single point with a search for lower electronic states, magnetic ones included. The values in HSE06-D3(BJ), rev-vdW-DF2, RPBE and ωB97M-V are such single points on r²SCAN+rVV10's structures, and not those methods' own minima or saddles. RPBE has no dispersion term, so can put a state that dispersion binds, as it does a large adsorbed molecule, far too high.", "search": "Each changed surface was searched with the potential PET-MAD-S 1.6, learned from r²SCAN without spin, with D3(BJ) added, in 144 to 576 relaxations from random starts, short hot dynamics, ligands placed anew and hops of anions. Only forms in which every ligand is whole and bonded to the reacting atom, and no other metal atom has moved by over 1.6 Å, were counted. Those counts include a deeper search, from new starts and with more moves of anions, for the surface without its Al atom and 3 F. The vacancy was also searched without the limit on moves. More starts were then made from these states' forms and their relatives' (with other ligands, or more or fewer, on this slab or a like one), and most were first relaxed and ranked with a second learned potential. Such a start led DFT to the given form of [the surface without its Al atom and 3 F, with its other metal atoms free to change sites]. This record's counts and times leave out that ranking, and the starts that weren't kept. Molecules' shapes and spins were searched with the learned potential OrbMol-v2. DFT relaxed the lowest one or few of each, and its own lowest is given. A lower form may exist.", "crystal": "The bulk crystal is AlF₃ in the space group R-3c, relaxed in r²SCAN+rVV10, with a 5×5×5 mesh of k-points."}, "known_errors": ["This sort of step hasn't been checked against measurements on surfaces.", "A search with twice the effort and another seed led DFT to a form of one of the changed surfaces over 0.1 eV lower in 11 of 46 repeated cases (by up to 1.33 eV). Those repeats were made without any deeper search. On halides, slabs with 1.5 to 2.1 times the atoms changed 12 cases' energies by 0.076 eV on average (2.1% of their mean size), and by at most 0.22. VASP, on the same structures and where it found the same total moments, changed 26 cases' energies by 0.035 eV on average (1.3% of their mean size), and by at most 0.18. A finer k-mesh changed 24 cases' energies by 0.007 eV on average (0.2% of their mean size), and by at most 0.08.", "With two or more ligands on the atom, one search alone can miss a far lower form. ", "Molecules and crystals passed our check of the changes between like cases, against measured or tabulated enthalpies, which include the vibrations that these energies lack. r²SCAN+rVV10's mean errors, with their shares of the enthalpies' mean size, were 0.17 eV (5%) for 19 sublimations of halides, 0.10 eV (9%) for 13 gaseous dimers and adducts, 0.31 eV (33%) for 9 gas reactions that each exchange two to four F for Cl (half of it from InF₃ alone) and 0.33 eV (35%) for 4 reactions that form gaseous acetylacetonates. In the first two groups its values mostly lie above the enthalpies. On r²SCAN+rVV10's structures the four shares were 4, 8, 50 and 52% in HSE06-D3(BJ); 11, 10, 39 and 46% in rev-vdW-DF2; 43, 42, 41 and 53% in RPBE; 4, 5, 35 and 24% in ωB97M-V.", "Energies are electronic ones, extrapolated to no smearing, with no zero-point, thermal or entropy terms and no spin–orbit coupling. They hold for this slab and coverage, and the slab's size wasn't varied for this case.", "These are differences between minima. No barrier was calculated, nor any decomposition of the ligands, and each gas is the one written molecule, though some would condense or form larger ones."], "values": [{"quantity": "energy to take up the last ligand", "definition": "[the starting surface] + CH₃CN → [the surface with 1 CH₃CN on its Al atom]", "eV": {"r²SCAN+rVV10": -1.99, "HSE06-D3(BJ)": -1.87, "rev-vdW-DF2": -1.78, "RPBE": -1.14, "ωB97M-V": -1.92}, "agreement": "The 4 methods with dispersion agree on the sign, and span 0.21 eV, or 11% of r²SCAN+rVV10's value. RPBE, without dispersion, has the same sign as r²SCAN+rVV10."}, {"quantity": "energy for the atom to leave with its ligands", "definition": "[the surface with 1 CH₃CN on its Al atom] → [the surface without its Al atom and 3 F] + AlF₃(CH₃CN)", "eV": {"r²SCAN+rVV10": 6.18, "HSE06-D3(BJ)": 5.67, "rev-vdW-DF2": 5.19, "RPBE": 3.24, "ωB97M-V": 5.98}, "agreement": "The 4 methods with dispersion agree on the sign, and span 0.99 eV, or 16% of r²SCAN+rVV10's value. RPBE, without dispersion, has the same sign as r²SCAN+rVV10."}, {"quantity": "energy for the atom to leave as its plain halide", "definition": "[the starting surface] → [the surface without its Al atom and 3 F] + AlF₃", "eV": {"r²SCAN+rVV10": 5.7, "HSE06-D3(BJ)": 5.23, "rev-vdW-DF2": 4.76, "RPBE": 3.24, "ωB97M-V": 5.46}, "agreement": "The 4 methods with dispersion agree on the sign, and span 0.94 eV, or 16% of r²SCAN+rVV10's value. RPBE, without dispersion, has the same sign as r²SCAN+rVV10."}, {"quantity": "energy of the whole removal from this site", "definition": "[the starting surface] + CH₃CN → [the surface without its Al atom and 3 F] + AlF₃(CH₃CN)", "eV": {"r²SCAN+rVV10": 4.2, "HSE06-D3(BJ)": 3.8, "rev-vdW-DF2": 3.41, "RPBE": 2.09, "ωB97M-V": 4.06}, "agreement": "The 4 methods with dispersion agree on the sign, and span 0.79 eV, or 19% of r²SCAN+rVV10's value. RPBE, without dispersion, has the same sign as r²SCAN+rVV10."}, {"quantity": "energy of the vacancy's healing", "definition": "[the surface without its Al atom and 3 F] → [the surface without its Al atom and 3 F, with its other metal atoms free to change sites]", "eV": {"r²SCAN+rVV10": -0.71, "HSE06-D3(BJ)": -0.54, "rev-vdW-DF2": -0.72, "RPBE": -0.78, "ωB97M-V": -0.74}, "agreement": "The 4 methods with dispersion agree on the sign, and span 0.20 eV, or 28% of r²SCAN+rVV10's value. RPBE, without dispersion, has the same sign as r²SCAN+rVV10."}, {"quantity": "energy of the whole removal from the bulk crystal", "definition": "[one Al atom's share of the bulk crystal] + CH₃CN → AlF₃(CH₃CN)", "eV": {"r²SCAN+rVV10": 1.93, "HSE06-D3(BJ)": 1.7, "rev-vdW-DF2": 1.48, "RPBE": 0.67, "ωB97M-V": 1.85}, "agreement": "The 4 methods with dispersion agree on the sign, and span 0.45 eV, or 23% of r²SCAN+rVV10's value. RPBE, without dispersion, has the same sign as r²SCAN+rVV10."}], "notes": ["The energies of leaving and removal are to the vacancy at the atom's own site. Adding the energy of healing gives them once its neighbours have moved."], "states": {"about": "All of these are r²SCAN+rVV10's, unless a key names another method. An atom's number is its place in the cell, and a bonded neighbour is any atom within about 1.3 times the sum of the covalent radii. A slab's gap and edges are those of the whole thin slab at its k-points, surface states and underside included, so they aren't the material's own. Where a molecule has no bound empty level, its LUMO is a state of its box. The dipole is the whole cell's, and is positive where its positive end is on top. Numbers differ from state to state. Positions are those of the reacting atom, its ligands and their bonded neighbours, or of the atoms around a vacancy, with the vacuum along +z.", "each": [{"state": "the starting surface", "formula": "Al₄₈F₁₄₄", "bonded_neighbours_Å": {"Al16": "F102 1.73, F103 1.75, F101 1.76, F100 1.76, F104 1.76"}, "bonds_that_tie_it_to_the_surface_Å": {"Al16": [1.73, 1.75, 1.76, 1.76, 1.76]}, "bader_charges_e": {"Al16": 2.66}, "gap_eV": {"r²SCAN+rVV10": 6.76, "HSE06-D3(BJ)": 8.2}, "band_edges_from_the_vacuum_eV": {"r²SCAN+rVV10": {"highest_filled": -10.18, "lowest_empty": -3.42}, "HSE06-D3(BJ)": {"highest_filled": -11.37, "lowest_empty": -3.17}}, "dipole_e_Å": 0.0, "positions_Å": "Al16 10.92 3.88 14.53; F100 12.66 4.09 14.42; F101 10.80 5.52 15.13; F102 10.51 4.20 12.88; F103 9.29 3.56 15.10; F104 11.20 2.14 14.41"}, {"state": "the surface with 1 CH₃CN on its Al atom", "formula": "Al₄₈C₂H₃NF₁₄₄", "other_starts_relaxed_by_dft_lie_higher_by_eV": [0.0], "bonded_neighbours_Å": {"Al16": "F103 1.78, F101 1.79, F100 1.81, F102 1.81, F104 1.81, N193 1.93"}, "bonds_that_tie_it_to_the_surface_Å": {"Al16": [1.78, 1.79, 1.81, 1.81, 1.81]}, "ligands'_bonds_to_metal_atoms_Å": ["CH₃CN: N193–Al16 1.93"], "rise_from_its_starting_place_Å": 0.19, "bader_charges_e": {"Al16": 2.65, "N193": -1.5, "sum over the ligands": 0.06}, "gap_eV": {"r²SCAN+rVV10": 6.73, "HSE06-D3(BJ)": 8.16}, "band_edges_from_the_vacuum_eV": {"r²SCAN+rVV10": {"highest_filled": -9.05, "lowest_empty": -2.32}, "HSE06-D3(BJ)": {"highest_filled": -10.24, "lowest_empty": -2.08}}, "dipole_e_Å": 1.19, "positions_Å": "Al16 10.97 3.84 14.72; F100 12.72 4.12 14.37; F101 10.75 5.58 15.04; F102 10.59 4.13 12.97; F103 9.24 3.53 15.03; F104 11.21 2.08 14.37; N193 11.38 3.52 16.58; C194 11.79 3.12 17.57; C195 12.32 2.58 18.79; H196 13.39 2.78 18.81; H197 11.84 3.06 19.64; H198 12.13 1.51 18.80"}, {"state": "CH₃CN", "formula": "C₂H₃N", "bader_charges_e": {"N1": -1.26}}, {"state": "the surface without its Al atom and 3 F", "formula": "Al₄₇F₁₄₁", "other_starts_relaxed_by_dft_lie_higher_by_eV": [0.11, 0.18, 0.31], "bonded_neighbours_Å": {"F100": "Al14 1.70", "F101": "Al17 1.64", "Al35": "F176 1.64, F146 1.74, F91 1.78, F103 1.85, F141 1.87", "Al15": "F174 1.64, F98 1.77, F97 1.80, F99 1.82, F137 1.84", "Al17": "F101 1.64, F60 1.76, F114 1.81, F64 1.83, F102 1.83", "Al44": "F179 1.64, F171 1.72, F166 1.77, F167 1.85, F172 1.88", "F99": "Al43 1.78, Al15 1.82", "Al43": "F170 1.73, F168 1.75, F172 1.76, F169 1.77, F99 1.78"}, "gap_eV": {"r²SCAN+rVV10": 6.02, "HSE06-D3(BJ)": 7.42}, "dipole_e_Å": 0.46, "positions_Å": "Al15 11.12 7.30 14.75; Al17 10.87 0.34 14.80; Al35 7.53 3.87 14.70; Al43 14.56 7.33 14.50; Al44 14.53 3.80 14.86; F99 12.89 7.02 15.03; F100 10.51 4.28 12.85; F101 11.01 1.89 15.33"}, {"state": "AlF₃(CH₃CN)", "formula": "AlC₂H₃NF₃", "bonded_neighbours_Å": {"Al1": "F2 1.65, F3 1.65, F4 1.65, N5 1.97"}, "bader_charges_e": {"Al1": 2.61, "F2": -0.88, "F3": -0.88, "F4": -0.88, "N5": -1.45}, "homo_lumo_gap_eV": {"r²SCAN+rVV10": 6.28, "HSE06-D3(BJ)": 7.89}, "positions_Å": "Al1 7.12 10.04 7.43; F2 8.38 10.77 6.65; F3 6.09 9.16 6.49; F4 6.43 10.90 8.66; N5 8.05 8.62 8.42; C6 8.59 7.80 9.00; C7 9.28 6.76 9.72; H8 8.55 6.09 10.17; H9 9.89 7.21 10.50; H10 9.91 6.20 9.04"}, {"state": "AlF₃", "formula": "AlF₃", "bonded_neighbours_Å": {"Al1": "F4 1.63, F3 1.63, F2 1.63"}, "bader_charges_e": {"Al1": 2.6, "F4": -0.87}}, {"state": "the surface without its Al atom and 3 F, with its other metal atoms free to change sites", "formula": "Al₄₇F₁₄₁", "other_starts_relaxed_by_dft_lie_higher_by_eV": [0.34, 0.46, 0.76, 0.89], "bonded_neighbours_Å": {"Al44": "F101 1.77, F100 1.78, F99 1.81, F91 1.90, F102 1.93, F142 1.97", "F102": "Al17 1.89, Al44 1.93", "F99": "Al44 1.81, Al15 1.90", "F100": "Al44 1.78, Al14 1.80", "F101": "Al44 1.77, Al35 1.84", "Al35": "F177 1.63, F175 1.81, F104 1.82, F178 1.83, F101 1.84", "Al16": "F136 1.76, F149 1.78, F105 1.80, F178 1.82, F104 1.82, F103 1.83", "Al33": "F171 1.63, F148 1.77, F147 1.80, F172 1.81, F166 1.89"}, "gap_eV": {"r²SCAN+rVV10": 6.68, "HSE06-D3(BJ)": 8.1}, "dipole_e_Å": 0.27}]}, "run_times": ["r²SCAN+rVV10 relaxation in our DFT code, with the learned potential PET-MAD choosing the steps, 12 runs (188 to 198 atoms): 57 to 247 s each on 16 vCPUs (AMD EPYC, AMD EPYC 9755, Intel Xeon 6975P-C).", "r²SCAN+rVV10 single point in our DFT code, with a search for lower electronic states, 12 runs (188 to 198 atoms): 75 to 319 s each on 16 vCPUs (AMD EPYC, AMD EPYC 9755, Intel Xeon, Intel Xeon 6975P-C).", "search for low forms with the learned potential PET-MAD and D3(BJ), 3 runs (188 to 198 atoms): 3,449 to 7,490 s each on 16 vCPUs (AMD EPYC).", "search for low forms with the learned potential PET-MAD and D3(BJ), 3 runs (188 to 192 atoms): 2,976 to 3,801 s each on 32 vCPUs (AMD EPYC).", "rev-vdW-DF2 single point in our DFT code, with a search for lower electronic states, 4 runs (188 to 198 atoms): 57 to 162 s each on 16 vCPUs (AMD EPYC, AMD EPYC 9755).", "RPBE single point in our DFT code, with a search for lower electronic states, 4 runs (188 to 198 atoms): 40 to 109 s each on 16 vCPUs (AMD EPYC, AMD EPYC 9755, Intel Xeon).", "HSE06-D3(BJ) single point in our DFT code, with a search for lower electronic states, 2 runs (188 to 192 atoms): 16 to 24 s each on one H200.", "ωB97M-V single point in our DFT code, with a search for lower electronic states, 2 runs (188 to 192 atoms): 45 to 52 s each on one H200.", "HSE06-D3(BJ) single point in our DFT code, with a search for lower electronic states (198 atoms): 564 s on 16 vCPUs (AMD EPYC).", "a run of our DFT code that needed more memory (198 atoms): 781 s on 16 vCPUs (AMD EPYC).", "ωB97M-V single point in our DFT code, with a search for lower electronic states, 2 runs (188 to 198 atoms): 46 to 56 s each on one H100.", "search for a molecule's low forms with the learned potential OrbMol-v2, 3 runs (4 to 10 atoms): 13 to 21 s each on 8 vCPUs (AMD EPYC).", "r²SCAN+rVV10 relaxation of a molecule in our DFT code, with the learned potential OrbMol-v2 choosing the steps, 3 runs (4 to 10 atoms): 13 to 27 s each on 16 vCPUs (AMD EPYC).", "r²SCAN+rVV10 single point of a molecule in our DFT code, with a search for lower electronic states, 3 runs (4 to 10 atoms): 29 to 68 s each on 8 vCPUs (AMD EPYC, Intel Xeon).", "rev-vdW-DF2 single point of a molecule in our DFT code, with a search for lower electronic states, 3 runs (4 to 10 atoms): 18 to 59 s each on 8 vCPUs (AMD EPYC).", "RPBE single point of a molecule in our DFT code, with a search for lower electronic states, 3 runs (4 to 10 atoms): 10 to 82 s each on 8 vCPUs (AMD EPYC, Intel Xeon).", "HSE06-D3(BJ) single point of a molecule in our DFT code, with a search for lower electronic states, 2 runs (4 to 6 atoms): 20 to 26 s each on 8 vCPUs (AMD EPYC).", "a run of our DFT code that needed more memory (6 atoms): 226 s on 8 vCPUs (Intel Xeon).", "ωB97M-V single point of a molecule in our DFT code, with a search for lower electronic states, 2 runs (6 to 10 atoms): 77 to 88 s each on 16 vCPUs (AMD EPYC).", "HSE06-D3(BJ) single point of a molecule in our DFT code, with a search for lower electronic states (10 atoms): 43 s on 16 vCPUs (AMD EPYC).", "ωB97M-V single point of a molecule in our DFT code, with a search for lower electronic states (4 atoms): 63 s on 8 vCPUs (AMD EPYC).", "HSE06-D3(BJ) single point in our DFT code, with a search for lower electronic states (188 atoms): 29 s on one H100.", "r²SCAN+rVV10 single point of the bulk crystal in our DFT code, with a search for lower electronic states (8 atoms): 4 s on 16 vCPUs (AMD EPYC).", "rev-vdW-DF2 single point of the bulk crystal in our DFT code, with a search for lower electronic states (8 atoms): 4 s on 16 vCPUs (AMD EPYC).", "RPBE single point of the bulk crystal in our DFT code, with a search for lower electronic states (8 atoms): 3 s on 16 vCPUs (AMD EPYC).", "HSE06-D3(BJ) single point of the bulk crystal in our DFT code, with a search for lower electronic states (8 atoms): 42 s on 16 vCPUs (AMD EPYC).", "ωB97M-V single point of the bulk crystal in our DFT code, with a search for lower electronic states (8 atoms): 23 s on one H200."]}